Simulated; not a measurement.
{"formula": "Sr2YGaCr2O7", "space_group": "Ima2", "property": "Bader charges", "method": {"name": "r²SCAN+U (U = 1 eV on Cr), with Bader's analysis of the density", "program": "our DFT code", "known_error": "In our tests on over 100 crystals, our DFT code's and VASP's mean charges of an element differed by 0.01 e in the median, and by about 0.3 e at most, in perchlorates, where our DFT code's match a calculation with all the electrons."}, "notes": ["A Bader charge is not an oxidation state: in a salt it's usually smaller, and in an alloy it also counts how the atoms share the space.", "Our own script averages the atoms' charges, and gives any maximum of the density on a bond between two like atoms of a non-metal or metalloid to those atoms.", "The remaining notes are on the crystal's structure and ground state.", "In our tests on oxides, the gap in r²SCAN with a U missed measured ones by 0.5 eV on average, and was about as often too wide as too narrow.", "r²SCAN+U can choose the wrong magnetic order, or give one to a crystal that really has none."], "structure": {"cell": {"a": 22.565, "b": 5.592, "c": 5.477}, "sites": [["Sr", "8c", 0.1524, 0.0198, 0], ["Y", "4a", 0, 0, 0.0059], ["Ga", "4b", 0.25, 0.5703, 0.9692], ["Cr", "8c", 0.0686, 0.5009, 0.0086], ["O", "4b", 0.25, 0.6297, 0.6281], ["O", "8c", 0.0646, 0.2265, 0.2348], ["O", "8c", 0.0675, 0.7252, 0.2843], ["O", "8c", 0.1757, 0.0473, 0.5298]], "relaxed_in": "r²SCAN+U (U = 1 eV on Cr)", "starting_structure": "a calculated one from the Materials Project"}, "values": {"mean_charges_e": {"Sr": 1.61, "Y": 2.16, "Ga": 1.84, "Cr": 1.36, "O": -1.42}, "mean_basin_volumes_Å3": {"Sr": 16.6, "Y": 12.2, "Ga": 9.7, "Cr": 10.4, "O": 13.9}}, "ground_state": {"method": "r²SCAN+U", "program": "our DFT code", "energy_above_hull_meV_per_atom": 58, "magnetic_order": "antiferromagnetic"}, "run_times": {"this_property": ["Our DFT code, r²SCAN+U single point with Bader charges (26 atoms, 128 k-points, spin-polarised): 96 s on 16 vCPUs (AMD EPYC)."]}}